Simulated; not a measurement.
{"material": "amorphous Zr₇₇Nb₂₃ oxide", "family": "optical oxide films and glasses", "design": {"base": "Zr", "second": "Nb", "second_percent": 23, "third": null, "third_percent": 0, "fourth": null, "fourth_percent": 0}, "nominal_atomic_percent": {"Nb": 7.38, "O": 67.9, "Zr": 24.72}, "method": "One cell of this glass, which learned potentials quenched from the melt and DFT then relaxed. One cell's values scatter about the glass's. Springs kept the hot anions from pairing. So fast a quench leaves more disorder than a real glass has, and the composition may really crystallise or unmix. VASP then calculated the cells in r²SCAN+rVV10 at one k-point, without spin. A cell counts as relaxed if no force is over 0.15 eV/Å. A learned potential proposes how the ions follow a strain or a field, and directions in which it slides are pinned. That can leave one cell's modulus a fifth too high. The moduli are Voigt's averages, an upper bound. Neighbours are counted within 1.32 times the cation's usual distance to its three nearest anions, and their means are over the cations. The mean bond length averages each kind of bond's median. The formation energy is from the elements' crystals and molecules, whose runs had their own cutoff and k-meshes, with no correction. The electrons' responses are plain r²SCAN's. The spectrum is of independent electrons on a finer mesh, with the empty bands raised by HSE06's shift. Tauc's line is fitted where α is 30,000 to 200,000 per cm, and no gap is given where it ends well below the cells' lowest transitions. The index is at 633 nm, from ε∞ in a finite field, with that spectrum's dispersion.", "check_against_measurements": {"summary": "Against measurements on dense films and bulk glasses of oxides and oxynitrides, this method's mean error, and its root-mean-square error in a change, were: density 1% low and 5% (45 cases); Young's modulus 18% low and 21% (29 cases); index 1% high and 3% (34 cases); dielectric constant κ 3% low and 37% (76 cases); Tauc gap 13% low and 23% (31 cases, and 1 with no value). Over amorphous materials of all sorts, they were 1% high and 2% for 50 bond lengths, and 1% high and 13% for 53 coordination numbers. No formation energy or thermal conductivity was compared.", "properties": {"density": {"bar": "met", "least_change_taken_as_resolved": "12%"}, "Young's modulus": {"bar": "missed, with an error in a change of 21% (23% among films), against a bar of 11% and 64% for predicting no change", "least_change_taken_as_resolved": "26%"}, "refractive index": {"bar": "missed, with an error in a change of 4.1% among films, against a bar of 3.5% and 19% for predicting no change", "least_change_taken_as_resolved": "7%"}, "dielectric constant κ": {"bar": "missed, with an error in a change of 37% (45% among films), against a bar of 15% and 90% for predicting no change", "least_change_taken_as_resolved": "57%"}, "Tauc gap": {"bar": "missed, with an error in a change of 23%, against a bar of 9% and 39% for predicting no change", "least_change_taken_as_resolved": "26%"}, "mean bond length": {"bar": "missed, with an error in a change of 2.7% among films, against a bar of 2% and 22% for predicting no change", "least_change_taken_as_resolved": "4%"}, "mean coordination number": {"bar": "missed, with an error in a change of 13% (15% among films), against a bar of 10% and 69% for predicting no change", "least_change_taken_as_resolved": "17%"}}}, "known_limit": "In the comparison with measurements, five of nine films with much La or Zr had a calculated κ of 1.6 to 1.8 times the measured one, though two of LaLuO₃ had a third too little. So a rise in κ that comes from adding either may not be real.", "atoms_in_the_cell": {"Nb": 8, "O": 70, "Zr": 25}, "density_g_per_cm3": 5.259, "youngs_modulus_gpa": 95.423, "mean_coordination": 6.273, "mean_bond_length_angstrom": 2.097, "formation_energy_ev_per_atom": -3.435, "static_dielectric_constant": 23.463, "refractive_index": 2.206, "tauc_gap_ev": 4.575, "bulk_modulus_gpa": 88.168, "shear_modulus_gpa": 36.156, "electronic_dielectric_constant": 4.675, "hse06_gap_between_levels_at_gamma_ev": 4.516, "failures": [], "structure_from_the_learned_potential": {"cubic_cell_side_angstrom": 10.96, "positions_angstrom": {"Nb": [[2.054, 1.254, 2.079], [7.625, 1.265, 2.64], [5.968, 5.444, 7.99], [0.255, 4.831, 4.391], [2.822, 7.481, 2.946], [7.161, 2.719, 8.919], [3.994, 4.397, 1.041], [9.225, 4.345, 1.952]], "O": [[9.542, 0.628, 9.545], [8.875, 2.449, 1.858], [2.429, 1.394, 6.063], [0.514, 3.49, 8.609], [0.701, 5.888, 9.413], [3.688, 0.785, 3.652], [7.469, 4.794, 1.453], [7.463, 10.291, 6.332], [6.838, 9.44, 9.475], [9.054, 3.33, 9.154], [7.815, 2.269, 7.212], [2.533, 5.987, 1.793], [5.015, 4.434, 2.652], [7.245, 1.532, 10.534], [3.373, 9.275, 3.911], [7.922, 5.396, 7.342], [5.674, 10.088, 0.629], [3.949, 5.911, 8.143], [0.965, 1.908, 0.755], [9.37, 9.237, 8.272], [0.662, 9.719, 6.016], [0.922, 10.281, 1.017], [3.372, 0.192, 1.102], [6.323, 10.856, 3.917], [7.19, 5.984, 3.866], [3.766, 3.845, 5.073], [1.149, 9.2, 8.824], [5.773, 1.249, 8.693], [10.388, 3.959, 0.298], [10.652, 1.386, 6.862], [10.708, 7.039, 7.381], [3.593, 8.703, 9.812], [0.295, 4.785, 2.507], [4.699, 3.05, 10.94], [0.957, 3.17, 4.656], [1.74, 6.113, 4.49], [10.176, 6.59, 4.768], [3.049, 2.881, 2.299], [10.189, 4.442, 6.244], [1.105, 0.495, 3.508], [4.14, 8.208, 1.683], [5.627, 5.729, 6.175], [1.824, 4.874, 6.783], [0.736, 7.624, 0.349], [3.457, 10.329, 6.914], [9.575, 6.153, 1.102], [8.178, 10.763, 1.571], [9.526, 8.942, 10.915], [2.346, 4.413, 10.799], [5.595, 3.616, 7.927], [9.331, 8.911, 3.223], [1.057, 0.761, 9.23], [6.9, 7.502, 0.984], [2.898, 2.871, 8.091], [6.19, 8.497, 3.32], [6.915, 4.519, 9.697], [5.747, 1.351, 1.958], [3.646, 0.466, 9.527], [4.909, 5.944, 0.498], [5.183, 1.584, 5.856], [4.196, 6.645, 3.972], [5.461, 8.336, 7.246], [6.796, 2.578, 4.04], [9.112, 6.47, 9.389], [1.077, 8.209, 3.186], [8.003, 7.818, 5.792], [8.571, 0.619, 4.185], [6.369, 6.946, 9.31], [2.572, 7.562, 6.384], [9.243, 4.386, 3.87]], "Zr": [[5.163, 1.049, 10.8], [3.627, 8.565, 7.742], [1.119, 2.773, 6.641], [9.974, 4.973, 8.174], [0.616, 7.691, 5.751], [10.644, 7.842, 9.433], [8.191, 10.467, 10.542], [7.401, 8.749, 7.563], [7.15, 1.272, 5.657], [4.042, 1.315, 7.55], [10.691, 2.27, 10.064], [10.651, 8.87, 1.724], [4.872, 10.166, 2.677], [4.696, 2.617, 3.862], [5.376, 8.235, 10.746], [8.377, 5.809, 5.374], [7.755, 9.319, 4.296], [10.79, 10.71, 7.893], [3.568, 5.644, 5.774], [2.138, 10.332, 10.321], [0.776, 5.594, 0.625], [2.287, 10.68, 4.971], [5.893, 6.513, 2.593], [2.389, 4.699, 8.749], [7.743, 6.061, 10.81]]}}, "structure_relaxed_by_dft": {"cubic_cell_side_angstrom": 10.937, "positions_angstrom": {"Nb": [[2.027, 1.211, 2.081], [7.62, 1.287, 2.65], [5.939, 5.425, 7.966], [0.272, 4.805, 4.384], [2.818, 7.473, 2.947], [7.134, 2.708, 8.925], [3.979, 4.387, 1.03], [9.22, 4.346, 1.94]], "O": [[9.493, 0.606, 9.566], [8.863, 2.454, 1.823], [2.372, 1.337, 6.103], [0.491, 3.509, 8.598], [0.693, 5.904, 9.408], [3.653, 0.769, 3.651], [7.451, 4.809, 1.468], [7.428, 10.259, 6.336], [6.82, 9.388, 9.448], [9.013, 3.323, 9.165], [7.764, 2.289, 7.209], [2.551, 5.961, 1.796], [5.008, 4.429, 2.647], [7.216, 1.529, 10.549], [3.402, 9.227, 3.905], [7.886, 5.412, 7.34], [5.717, 10.082, 0.625], [3.924, 5.919, 8.084], [0.921, 1.911, 0.793], [9.363, 9.202, 8.244], [0.659, 9.699, 6.022], [0.98, 10.297, 1.034], [3.383, 0.184, 1.091], [6.306, 10.86, 3.936], [7.21, 6.012, 3.843], [3.68, 3.807, 5.022], [1.144, 9.186, 8.805], [5.772, 1.206, 8.69], [10.372, 3.98, 0.285], [10.559, 1.41, 6.883], [10.673, 7.011, 7.366], [3.619, 8.73, 9.746], [0.312, 4.755, 2.497], [4.716, 3.055, 10.899], [0.915, 3.117, 4.644], [1.762, 6.099, 4.433], [10.181, 6.55, 4.739], [3.057, 2.849, 2.261], [10.125, 4.431, 6.23], [1.089, 0.44, 3.511], [4.128, 8.192, 1.659], [5.621, 5.59, 6.124], [1.761, 4.89, 6.729], [0.749, 7.635, 0.382], [3.565, 10.297, 6.879], [9.573, 6.153, 1.101], [8.175, 10.717, 1.632], [9.512, 8.938, 10.916], [2.353, 4.414, 10.75], [5.53, 3.586, 7.958], [9.357, 8.886, 3.259], [1.03, 0.771, 9.211], [6.893, 7.5, 0.976], [2.861, 2.902, 8.033], [6.191, 8.497, 3.294], [6.881, 4.526, 9.668], [5.727, 1.357, 1.98], [3.599, 0.543, 9.501], [4.909, 5.928, 0.488], [5.163, 1.618, 5.823], [4.211, 6.632, 3.959], [5.495, 8.184, 7.18], [6.801, 2.586, 4.034], [9.075, 6.488, 9.36], [1.085, 8.215, 3.207], [8.04, 7.806, 5.765], [8.563, 0.614, 4.19], [6.331, 6.917, 9.307], [2.577, 7.558, 6.323], [9.238, 4.368, 3.858]], "Zr": [[5.134, 1.059, 10.793], [3.671, 8.519, 7.682], [1.079, 2.756, 6.634], [9.936, 4.982, 8.158], [0.609, 7.67, 5.738], [10.623, 7.837, 9.428], [8.123, 10.44, 10.574], [7.419, 8.694, 7.545], [7.134, 1.265, 5.649], [4.043, 1.356, 7.528], [10.649, 2.264, 10.06], [10.639, 8.905, 1.742], [4.88, 10.143, 2.675], [4.684, 2.603, 3.831], [5.374, 8.225, 10.714], [8.371, 5.781, 5.36], [7.752, 9.31, 4.284], [10.751, 10.688, 7.872], [3.563, 5.611, 5.723], [2.155, 10.322, 10.276], [0.792, 5.601, 0.636], [2.293, 10.63, 4.972], [5.89, 6.489, 2.581], [2.355, 4.719, 8.708], [7.728, 6.053, 10.787]]}}, "run_times": ["melt and quench on the learned potential PET-MAD-S 1.6 (with VASP's single points, to correct its pressure), 6 runs (96 to 103 atoms): 3,291 to 3,899 s each on 4 vCPUs (Intel Xeon).", "r²SCAN+rVV10 relaxation in VASP, 6 runs (96 to 103 atoms): 432 to 1,715 s each on 16 vCPUs (AMD EPYC, Intel Xeon).", "r²SCAN response to a field in VASP, 4 runs (96 to 103 atoms): 1,439 to 2,934 s each on 16 vCPUs (AMD EPYC, Intel Xeon).", "r²SCAN+rVV10 force constants in VASP, 4 runs (96 to 103 atoms): 438 to 722 s each on 16 vCPUs (AMD EPYC, Intel Xeon).", "r²SCAN+rVV10 elastic constants in VASP, 6 runs (96 to 103 atoms): 665 to 2,052 s each on 16 vCPUs (AMD EPYC, Intel Xeon).", "HSE06 levels in VASP, 4 runs (96 to 103 atoms): 177 to 449 s each on 16 vCPUs (AMD EPYC, Intel Xeon).", "r²SCAN optical spectrum in VASP, 4 runs (96 to 103 atoms): 866 to 1,188 s each on 16 vCPUs (AMD EPYC)."]}